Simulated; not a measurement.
{"formula": "YScSb2", "space_group": "Pmmn", "property": "electric field gradients and quadrupole couplings", "method": {"name": "r²SCAN+rVV10", "program": "dft", "known_error": "In our tests on 74 crystals, 83 quadrupole couplings of various elements lay typically 10% from the measured ones, and within 25% four times in five, though small ones can be far off."}, "notes": ["The gradients are for atoms at rest. Vzz is the tensor's principal value of largest size. A coupling is the size of eQVzz/h, for the isotope's tabulated quadrupole moment Q (Stone, IAEA, INDC(NDS)-0833, 2021). A site's number counts its element's sites in the structure's order.", "Spin–orbit coupling is left out, which can move the gradients at and beside Sb. In our tests it moved some heavy elements' by next to nothing, and Bi's in Bi₂Se₃ by over half."], "caution": "Some of these results are doubtful; see the notes after them.", "structure": {"origin_choice": 2, "cell": {"a": 4.255, "b": 6.05, "c": 8.503}, "sites": [["Y", "2a", 0.25, 0.25, 0.1274], ["Sc", "2a", 0.25, 0.25, 0.6242], ["Sb", "2b", 0.25, 0.75, 0.1353], ["Sb", "2b", 0.25, 0.75, 0.6133]], "relaxed_in": "r²SCAN+rVV10", "starting_structure": "a calculated one from the Alexandria database"}, "values": {"sites": {"Y": {"Vzz_1e21_V_per_m2": -1.49, "asymmetry": 0.23}, "Sc": {"Vzz_1e21_V_per_m2": 1.1, "asymmetry": 0.06, "isotope": "45Sc", "quadrupole_coupling_size_MHz": 5.86, "highest_NQR_line_MHz": 1.26}, "Sb1": {"Vzz_1e21_V_per_m2": -3.4, "asymmetry": 0.15, "Vzz_axis": "along b (towards a neighbouring Y)", "isotope": "121Sb", "quadrupole_coupling_size_MHz": 44.6, "highest_NQR_line_MHz": 13.3}, "Sb2": {"Vzz_1e21_V_per_m2": 4.71, "asymmetry": 0.04, "Vzz_axis": "along b (towards a neighbouring Sc)", "isotope": "121Sb", "quadrupole_coupling_size_MHz": 61.9, "highest_NQR_line_MHz": 18.6}}}, "ground_state": {"method": "r²SCAN+rVV10", "program": "dft", "energy_above_hull_meV_per_atom": 17, "magnetic_order": "none"}, "notes_on_the_results": {"notes": ["By Löwdin's projections, Sb1's p orbital along the axis of Vzz holds 1.35 electrons, and the two across it 1.34 each on average; Sb2's p orbital along the axis of Vzz holds 1.34 electrons, and the two across it 1.36 each on average. These counts move charge from anions to cations, so they compare only between sites with like neighbours, and to about 0.03 electron. In our tests an imbalance of under 0.2 electron followed the gradient poorly.", "At Y and Sc, a coarser mesh of k-points may change the gradient by up to a quarter, or by 0.04 × 10²¹ V/m² where it is small.", "The remaining notes are on the crystal's structure and ground state.", "Another structure of this formula, one from Alexandria in space group R-3m, lies 7 meV per atom below the crystal."]}, "run_times": {"this_property": ["r²SCAN+rVV10 single point with electric field gradients, 2 runs (8 atoms): 13 s (880 k-points) and 17 s (1,764 k-points) on 16 vCPUs (AMD EPYC).", "r²SCAN+rVV10 single point (8 atoms, 384 k-points): 31 s on 4 vCPUs (AMD EPYC).", "Together these used 10 vCPU-minutes."]}}